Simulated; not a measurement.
{"formula": "HfTi5N5", "space_group": "C2/m", "property": "shifts of the vibrations at Γ with pressure", "method": {"name": "harmonic modes at Γ, from force constants by perturbation theory in r²SCAN, in cells with 2% less and more volume, with the shape and atoms relaxed", "program": "The DFT code, with our own scripts for the modes and their slopes", "known_error": "In our only test on a metal, Sb, the slope was nearly twice the measured one, while in 14 insulators without moments, half of 62 measured slopes, all under 10 cm⁻¹ per GPa, were met within 0.4."}, "notes": ["A Grüneisen parameter is −d ln ν/d ln V, and a slope is that times the frequency over the bulk modulus, both at zero pressure and 0 K.", "In our tests on 20 non-magnetic metals in r²SCAN, 1.5 times the k-points along each axis changed the highest line's Grüneisen parameter by 3% or less in 18, and by 10 and 14% in the other two.", "In our tests, two codes' Grüneisen parameters differed by up to 0.15 for lines above 170 cm⁻¹, and mostly by up to 0.4 for those from 90 to 150, and none under 90 was compared.", "The cell's angles change too, so the axes' changes needn't add up to the volume's.", "The k-points can move a metal's low modes far: in our tests a denser mesh raised one by half in one metal, and made a large imaginary one real in another.", "The values leave out spin–orbit coupling."], "caution": "Some of these results are doubtful; see the notes after them.", "values": {"highest_mode_slope_cm-1_per_GPa": 3.2, "highest_mode_gruneisen_parameter": 1.2, "least_gruneisen_parameter_of_modes_from_50_cm-1": 0.45, "modes": [{"frequency_cm-1": 177, "symmetry": "Bu", "allowed_in": "infrared", "gruneisen_parameter": 1.75, "slope_cm-1_per_GPa": 1.3, "kinetic_energy_and_motion": "Ti 56%, Hf 42%"}, {"frequency_cm-1": 181, "symmetry": "Au", "allowed_in": "infrared", "gruneisen_parameter": 1.17, "slope_cm-1_per_GPa": 0.9, "kinetic_energy_and_motion": "Hf 55%, Ti 41%"}, {"frequency_cm-1": 192, "symmetry": "Bu", "allowed_in": "infrared", "gruneisen_parameter": 1.86, "slope_cm-1_per_GPa": 1.4, "kinetic_energy_and_motion": "Hf 54%, Ti 42%"}, {"frequency_cm-1": 221, "symmetry": "Ag", "allowed_in": "Raman", "gruneisen_parameter": 2.67, "slope_cm-1_per_GPa": 2.4, "kinetic_energy_and_motion": "Ti 99%"}, {"frequency_cm-1": 239, "symmetry": "Au", "allowed_in": "infrared", "gruneisen_parameter": 1.42, "slope_cm-1_per_GPa": 1.4, "kinetic_energy_and_motion": "Ti 87%"}, {"frequency_cm-1": 247, "symmetry": "Bg", "allowed_in": "Raman", "gruneisen_parameter": 0.92, "slope_cm-1_per_GPa": 0.9, "kinetic_energy_and_motion": "Ti 90%"}, {"frequency_cm-1": 248, "symmetry": "Bu", "allowed_in": "infrared", "gruneisen_parameter": 1.53, "slope_cm-1_per_GPa": 1.5, "kinetic_energy_and_motion": "Ti 82%, Hf 15%"}, {"frequency_cm-1": 249, "symmetry": "Ag", "allowed_in": "Raman", "gruneisen_parameter": 0.45, "slope_cm-1_per_GPa": 0.5, "kinetic_energy_and_motion": "Ti 98%"}, {"frequency_cm-1": 270, "symmetry": "Ag", "allowed_in": "Raman", "gruneisen_parameter": 1.2, "slope_cm-1_per_GPa": 1.3, "kinetic_energy_and_motion": "Ti 98%"}, {"frequency_cm-1": 273, "symmetry": "Au", "allowed_in": "infrared", "gruneisen_parameter": 1.07, "slope_cm-1_per_GPa": 1.2, "kinetic_energy_and_motion": "Ti 93%"}, {"frequency_cm-1": 275, "symmetry": "Bg", "allowed_in": "Raman", "gruneisen_parameter": 1.24, "slope_cm-1_per_GPa": 1.4, "kinetic_energy_and_motion": "Ti 94%"}, {"frequency_cm-1": 276, "symmetry": "Bu", "allowed_in": "infrared", "gruneisen_parameter": 1.25, "slope_cm-1_per_GPa": 1.4, "kinetic_energy_and_motion": "Ti 83%"}, {"frequency_cm-1": 298, "symmetry": "Bu", "allowed_in": "infrared", "gruneisen_parameter": 1.52, "slope_cm-1_per_GPa": 1.8, "kinetic_energy_and_motion": "Ti 96%"}, {"frequency_cm-1": 315, "symmetry": "Ag", "allowed_in": "Raman", "gruneisen_parameter": 1.59, "slope_cm-1_per_GPa": 2.0, "kinetic_energy_and_motion": "Ti 97%"}, {"frequency_cm-1": 321, "symmetry": "Bu", "allowed_in": "infrared", "gruneisen_parameter": 1.51, "slope_cm-1_per_GPa": 2.0, "kinetic_energy_and_motion": "Ti 94%"}, {"frequency_cm-1": 435, "symmetry": "Bu", "allowed_in": "infrared", "gruneisen_parameter": 2.44, "slope_cm-1_per_GPa": 4.3, "kinetic_energy_and_motion": "N 89%; stretches Ti–N"}, {"frequency_cm-1": 489, "symmetry": "Bu", "allowed_in": "infrared", "gruneisen_parameter": 2.32, "slope_cm-1_per_GPa": 4.6, "kinetic_energy_and_motion": "N 85%; stretches Ti–N"}, {"frequency_cm-1": 490, "symmetry": "Au", "allowed_in": "infrared", "gruneisen_parameter": 1.67, "slope_cm-1_per_GPa": 3.3, "kinetic_energy_and_motion": "N 91%; stretches Ti–N"}, {"frequency_cm-1": 492, "symmetry": "Bg", "allowed_in": "Raman", "gruneisen_parameter": 1.81, "slope_cm-1_per_GPa": 3.6, "kinetic_energy_and_motion": "N 92%; stretches Ti–N"}, {"frequency_cm-1": 502, "symmetry": "Ag", "allowed_in": "Raman", "gruneisen_parameter": 1.8, "slope_cm-1_per_GPa": 3.7, "kinetic_energy_and_motion": "N 98%; stretches Ti–N"}, {"frequency_cm-1": 504, "symmetry": "Bg", "allowed_in": "Raman", "gruneisen_parameter": 1.61, "slope_cm-1_per_GPa": 3.3, "kinetic_energy_and_motion": "N 92%; stretches Ti–N"}, {"frequency_cm-1": 507, "symmetry": "Bu", "allowed_in": "infrared", "gruneisen_parameter": 1.8, "slope_cm-1_per_GPa": 3.7, "kinetic_energy_and_motion": "N 92%; stretches Ti–N"}, {"frequency_cm-1": 513, "symmetry": "Au", "allowed_in": "infrared", "gruneisen_parameter": 1.64, "slope_cm-1_per_GPa": 3.4, "kinetic_energy_and_motion": "N 81%, Ti 19%; stretches Ti–N"}, {"frequency_cm-1": 527, "symmetry": "Bu", "allowed_in": "infrared", "gruneisen_parameter": 1.6, "slope_cm-1_per_GPa": 3.4, "kinetic_energy_and_motion": "N 94%; stretches Ti–N"}, {"frequency_cm-1": 540, "symmetry": "Ag", "allowed_in": "Raman", "gruneisen_parameter": 1.45, "slope_cm-1_per_GPa": 3.2, "kinetic_energy_and_motion": "N 98%; stretches Ti–N"}, {"frequency_cm-1": 613, "symmetry": "Bu", "allowed_in": "infrared", "gruneisen_parameter": 1.5, "slope_cm-1_per_GPa": 3.7, "kinetic_energy_and_motion": "N 94%; stretches Hf–N and Ti–N"}, {"frequency_cm-1": 625, "symmetry": "Au", "allowed_in": "infrared", "gruneisen_parameter": 1.6, "slope_cm-1_per_GPa": 4.1, "kinetic_energy_and_motion": "N 96%; stretches Hf–N"}, {"frequency_cm-1": 636, "symmetry": "Bu", "allowed_in": "infrared", "gruneisen_parameter": 1.21, "slope_cm-1_per_GPa": 3.1, "kinetic_energy_and_motion": "N 94%; stretches Hf–N and Ti–N"}, {"frequency_cm-1": 643, "symmetry": "Ag", "allowed_in": "Raman", "gruneisen_parameter": 1.47, "slope_cm-1_per_GPa": 3.8, "kinetic_energy_and_motion": "N 98%"}, {"frequency_cm-1": 663, "symmetry": "Ag", "allowed_in": "Raman", "gruneisen_parameter": 1.2, "slope_cm-1_per_GPa": 3.2, "kinetic_energy_and_motion": "N 98%; stretches Hf–N and Ti–N"}], "bulk_modulus_GPa": 246, "percent_change_of_axes_for_1_percent_of_volume": {"a": 0.36, "b": 0.28, "c": 0.36}}, "structure": {"cell": {"a": 9.59, "b": 4.314, "c": 6.043, "beta": 108.58}, "sites": [["Hf", "2a", 0, 0, 0], ["Ti", "2c", 0, 0, 0.5], ["Ti", "4i", 0.3232, 0, 0.6661], ["Ti", "4i", 0.3276, 0, 0.1605], ["N", "2b", 0, 0.5, 0], ["N", "4i", 0.1683, 0, 0.8297], ["N", "4i", 0.1685, 0, 0.3399]], "relaxed_in": "r²SCAN", "starting_structure": "a calculated one from the Alexandria database"}, "ground_state": {"method": "r²SCAN", "program": "dft", "energy_above_hull_meV_per_atom": 36, "magnetic_order": "none"}, "notes_on_the_results": {"notes": ["At least one of the three cells has moments above our threshold. The force constants leave all moments out, and the bulk modulus includes them.", "If it's really a metal, free electrons largely hide the infrared lines.", "A separate calculation of its harmonic spectrum, by frozen waves, found no imaginary mode at its own wavevectors."]}, "run_times": {"this_property": ["r²SCAN relaxation in a fixed cell, 13 runs (11 atoms, 864 k-points, spin-polarised): from 26 s (3 steps) to 2.2 min (4 steps) on 16 vCPUs, summing to 15 min.", "r²SCAN DFPT Γ-point phonons with their ground state, 3 runs (11 atoms, 864 k-points): 21 to 60 min each on 16 vCPUs, summing to 2.2 h.", "Together these used 39 vCPU-hours."]}}